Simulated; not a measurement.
{"formula": "Y5Sc4", "space_group": "I4/mmm", "property": "orbital make-up of the electronic states", "method": {"name": "r²SCAN, with Löwdin's projections of the states", "program": "our DFT code", "known_error": "In our tests on 61 crystals, our DFT code and VASP agreed within 0.05 eV on a centre and 1 point on a share nine times in ten, but another choice of orbitals often changes a share by 10 to 60% of itself, and typically moves a centre by 0.1 eV, or by 0.3 for an early metal's d and 0.7 for a metal's p."}, "notes": ["Our DFT code projects the states on free atoms' orbitals, made orthogonal by Löwdin's method, and our own script averages over energy, so counts and shares are approximate.", "A shell's centre is the mean energy of the middle 80% of its filled states, over all its element's atoms, and its marks are the means around their 10% and 90% points. Its count includes its share of the bonds, so a formally empty shell has one too.", "Energies are from the Fermi level, and states are counted down to −17 eV. A shell may have gaps between its marks, so its centre is a mean and needn't be a level. Weight in a distant band can pull a mark far out, and the centre too.", "Densities of states are of both spins, and are converged to about 5%, except beside narrow peaks and in dips. Those at the Fermi level are averaged over about 0.1 eV, so beside a steep edge they take in its tail.", "The rest of the states lies in shells that aren't named, such as most elements' outer s, or in no orbital, as between the atoms. Most metals' empty p shells aren't projected on, so their neighbours' counts and shares take in part of that weight.", "The d shells of Y and Sc are wide enough to take in part of the neighbours' states, so their weight in the filled states and at the Fermi level can be too high.", "The remaining notes are on the crystal's structure and ground state.", "r²SCAN can give a metal moments that are too large, or that the real one lacks, and can choose the wrong order."], "caution": "The crystal's structure or ground state is in some doubt; see the notes after the results.", "values": {"filled_shells": {"Y 4d": {"electrons_per_atom": 2.2, "centre_eV": -0.98, "lower_mark_eV": -2.1, "upper_mark_eV": -0.2}, "Sc 3d": {"electrons_per_atom": 1.7, "centre_eV": -0.81, "lower_mark_eV": -1.9, "upper_mark_eV": -0.2}}, "states_at_the_fermi_level_per_eV_per_atom": 1.18, "mean_states_per_eV_per_atom_in_ranges_from_the_fermi_level": {"−1.5 to 0 eV": 1.2, "−0.3 to 0 eV": 1.15, "0 to 0.3 eV": 1.21, "0 to 1.5 eV": 1.59}, "shares_at_the_fermi_level_percent": {"Y 4d": 52, "Sc 3d": 34, "the rest": 13}, "states_at_the_fermi_level_per_eV_per_atom_of_its_element": {"Y 4d": 1.11, "Sc 3d": 0.9}}, "structure": {"cell": {"a": 10.417, "c": 4.931}, "sites": [["Y", "2a", 0, 0, 0], ["Y", "8h", 0.3294, 0.3294, 0], ["Sc", "8i", 0.3471, 0, 0]], "relaxed_in": "r²SCAN", "starting_structure": "a calculated one from the Alexandria database"}, "ground_state": {"method": "r²SCAN", "program": "our DFT code", "energy_above_hull_meV_per_atom": 95, "magnetic_order": "ferrimagnetic", "kind_of_order_is_decided_in_this_method": false}, "notes_on_the_results": {"notes": ["Within 1.5 eV of the Fermi level the density of states, per eV and atom and averaged over about 0.1 eV, is highest (2.12) at +0.90 eV. Within 1.5 eV of the Fermi level it is lowest (0.67) at the lower end of that range.", "The remaining notes are on the crystal's structure and ground state.", "Another structure of this formula, one from Alexandria in space group P6_3/mcm, lies 16 meV per atom below the crystal.", "The magnetic order is undecided, since the lowest states are too close to rank with confidence."]}, "run_times": {"this_property": ["Our DFT code, r²SCAN single point with density of states (9 atoms, 8×8×8 k-mesh, 15×15×15 k-mesh for the density of states, spin-polarised): 68 s on 16 vCPUs (AMD EPYC)."]}}